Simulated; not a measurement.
{"formula": "Tl2B2Se7", "space_group": "C2/c", "property": "infrared spectrum", "method": {"name": "r²SCAN+rVV10, from the harmonic vibrations at Γ and the Born charges, with the response to a field in r²SCAN", "program": "dft", "known_error": "In our tests of r²SCAN on 200 measured infrared and Raman lines of 41 crystals, half of the frequencies were within 1.6% and nine in ten within 7%, soft ones worst, but no intensity was compared with a measurement."}, "notes": ["By symmetry, the optical modes are 16Ag + 17Bg, seen in Raman spectra alone; and 15Au + 15Bu, seen in infrared spectra alone.", "Only a few kinds of bond are examined in naming a mode's motion, so it may also stretch others.", "The lines are at their harmonic, transverse frequencies. Stability away from Γ wasn't calculated. Intensities are areas, averaged over directions and for a mole of the formula as it's written. A relative one has the largest as 100, and is null where symmetry forbids the line. Brackets give the direction of the field that is absorbed. Only the main shares of the kinetic energy are given.", "The values leave out spin–orbit coupling.", "The remaining notes are on the crystal's structure and ground state.", "The gap in r²SCAN+rVV10 is typically 20 to 30% too narrow, by our tests."], "caution": "Some of these results are doubtful; see the notes after them.", "values": {"infrared_active_lines": 30, "strongest_line_cm-1": 626, "its_intensity_km_per_mol": 341, "total_intensity_km_per_mol": 1143, "highest_polar_longitudinal_frequency_cm-1": 658, "lines": [{"frequency_cm-1": 30, "symmetry": "Bg", "relative_intensity": null, "raman_active": true, "kinetic_energy": "Se 56%, Tl 43%"}, {"frequency_cm-1": 31, "symmetry": "Ag", "relative_intensity": null, "raman_active": true, "kinetic_energy": "Tl 89%"}, {"frequency_cm-1": 32, "symmetry": "Au (∥ b)", "relative_intensity": 0, "raman_active": false, "kinetic_energy": "Tl 93%"}, {"frequency_cm-1": 33, "symmetry": "Bu (⊥ b)", "relative_intensity": 1, "raman_active": false, "kinetic_energy": "Tl 79%, Se 21%"}, {"frequency_cm-1": 34, "symmetry": "Bg", "relative_intensity": null, "raman_active": true, "kinetic_energy": "Tl 54%, Se 45%"}, {"frequency_cm-1": 37, "symmetry": "Ag", "relative_intensity": null, "raman_active": true, "kinetic_energy": "Tl 89%"}, {"frequency_cm-1": 39, "symmetry": "Bg", "relative_intensity": null, "raman_active": true, "kinetic_energy": "Tl 86%"}, {"frequency_cm-1": 41, "symmetry": "Bu (⊥ b)", "relative_intensity": 9, "raman_active": false, "kinetic_energy": "Se 55%, Tl 43%"}, {"frequency_cm-1": 42, "symmetry": "Ag", "relative_intensity": null, "raman_active": true, "kinetic_energy": "Tl 92%"}, {"frequency_cm-1": 43, "symmetry": "Bg", "relative_intensity": null, "raman_active": true, "kinetic_energy": "Tl 95%"}, {"frequency_cm-1": 49, "symmetry": "Bu (⊥ b)", "relative_intensity": 17, "raman_active": false, "kinetic_energy": "Tl 56%, Se 42%"}, {"frequency_cm-1": 49, "symmetry": "Au (∥ b)", "relative_intensity": 4, "raman_active": false, "kinetic_energy": "Tl 85%"}, {"frequency_cm-1": 53, "symmetry": "Au (∥ b)", "relative_intensity": 16, "raman_active": false, "kinetic_energy": "Tl 66%, Se 33%"}, {"frequency_cm-1": 61, "symmetry": "Bu (⊥ b)", "relative_intensity": 4, "raman_active": false, "kinetic_energy": "Se 69%, Tl 30%"}, {"frequency_cm-1": 64, "symmetry": "Bg", "relative_intensity": null, "raman_active": true, "kinetic_energy": "Se 88%"}, {"frequency_cm-1": 65, "symmetry": "Ag", "relative_intensity": null, "raman_active": true, "kinetic_energy": "Se 92%", "motion": "shifts B₂Se₇ groups"}, {"frequency_cm-1": 67, "symmetry": "Bg", "relative_intensity": null, "raman_active": true, "kinetic_energy": "Se 95%", "motion": "turns B₂Se₇ groups"}, {"frequency_cm-1": 68, "symmetry": "Ag", "relative_intensity": null, "raman_active": true, "kinetic_energy": "Se 81%, Tl 17%", "motion": "bends B₂Se₇ groups"}, {"frequency_cm-1": 69, "symmetry": "Au (∥ b)", "relative_intensity": 0, "raman_active": false, "kinetic_energy": "Se 88%", "motion": "turns B₂Se₇ groups"}, {"frequency_cm-1": 72, "symmetry": "Bu (⊥ b)", "relative_intensity": 4, "raman_active": false, "kinetic_energy": "Se 95%", "motion": "turns B₂Se₇ groups"}, {"frequency_cm-1": 91, "symmetry": "Ag", "relative_intensity": null, "raman_active": true, "kinetic_energy": "Se 91%", "motion": "bends B₂Se₇ groups"}, {"frequency_cm-1": 94, "symmetry": "Bg", "relative_intensity": null, "raman_active": true, "kinetic_energy": "Se 96%", "motion": "bends B₂Se₇ groups"}, {"frequency_cm-1": 95, "symmetry": "Au (∥ b)", "relative_intensity": 1, "raman_active": false, "kinetic_energy": "Se 99%", "motion": "bends B₂Se₇ groups"}, {"frequency_cm-1": 105, "symmetry": "Bu (⊥ b)", "relative_intensity": 2, "raman_active": false, "kinetic_energy": "Se 97%", "motion": "bends B₂Se₇ groups"}, {"frequency_cm-1": 108, "symmetry": "Au (∥ b)", "relative_intensity": 1, "raman_active": false, "kinetic_energy": "Se 97%", "motion": "bends B₂Se₇ groups"}, {"frequency_cm-1": 114, "symmetry": "Ag", "relative_intensity": null, "raman_active": true, "kinetic_energy": "Se 98%", "motion": "turns B₂Se₇ groups"}, {"frequency_cm-1": 115, "symmetry": "Bg", "relative_intensity": null, "raman_active": true, "kinetic_energy": "Se 96%", "motion": "bends B₂Se₇ groups"}, {"frequency_cm-1": 125, "symmetry": "Bg", "relative_intensity": null, "raman_active": true, "kinetic_energy": "Se 98%", "motion": "bends B₂Se₇ groups"}, {"frequency_cm-1": 127, "symmetry": "Bu (⊥ b)", "relative_intensity": 6, "raman_active": false, "kinetic_energy": "Se 99%", "motion": "bends B₂Se₇ groups"}, {"frequency_cm-1": 129, "symmetry": "Au (∥ b)", "relative_intensity": 5, "raman_active": false, "kinetic_energy": "Se 96%", "motion": "bends B₂Se₇ groups"}, {"frequency_cm-1": 133, "symmetry": "Bu (⊥ b)", "relative_intensity": 21, "raman_active": false, "kinetic_energy": "Se 96%", "motion": "bends B₂Se₇ groups"}, {"frequency_cm-1": 135, "symmetry": "Ag", "relative_intensity": null, "raman_active": true, "kinetic_energy": "Se 97%", "motion": "bends B₂Se₇ groups"}, {"frequency_cm-1": 144, "symmetry": "Bg", "relative_intensity": null, "raman_active": true, "kinetic_energy": "Se 97%", "motion": "bends B₂Se₇ groups"}, {"frequency_cm-1": 150, "symmetry": "Ag", "relative_intensity": null, "raman_active": true, "kinetic_energy": "Se 97%", "motion": "bends B₂Se₇ groups"}, {"frequency_cm-1": 158, "symmetry": "Au (∥ b)", "relative_intensity": 0, "raman_active": false, "kinetic_energy": "Se 98%", "motion": "bends B₂Se₇ groups"}, {"frequency_cm-1": 161, "symmetry": "Bg", "relative_intensity": null, "raman_active": true, "kinetic_energy": "Se 95%", "motion": "bends B₂Se₇ groups"}, {"frequency_cm-1": 169, "symmetry": "Bu (⊥ b)", "relative_intensity": 0, "raman_active": false, "kinetic_energy": "Se 97%", "motion": "bends B₂Se₇ groups"}, {"frequency_cm-1": 178, "symmetry": "Bg", "relative_intensity": null, "raman_active": true, "kinetic_energy": "Se 97%", "motion": "bends B₂Se₇ groups"}, {"frequency_cm-1": 187, "symmetry": "Ag", "relative_intensity": null, "raman_active": true, "kinetic_energy": "Se 98%", "motion": "bends B₂Se₇ groups"}, {"frequency_cm-1": 199, "symmetry": "Au (∥ b)", "relative_intensity": 0, "raman_active": false, "kinetic_energy": "Se 99%", "motion": "bends B₂Se₇ groups"}, {"frequency_cm-1": 207, "symmetry": "Bu (⊥ b)", "relative_intensity": 4, "raman_active": false, "kinetic_energy": "Se 98%", "motion": "bends B₂Se₇ groups"}, {"frequency_cm-1": 220, "symmetry": "Bg", "relative_intensity": null, "raman_active": true, "kinetic_energy": "Se 100%", "motion": "stretches B–Se"}, {"frequency_cm-1": 223, "symmetry": "Ag", "relative_intensity": null, "raman_active": true, "kinetic_energy": "Se 100%", "motion": "stretches B–Se symmetrically"}, {"frequency_cm-1": 227, "symmetry": "Bu (⊥ b)", "relative_intensity": 3, "raman_active": false, "kinetic_energy": "Se 100%", "motion": "stretches B–Se symmetrically"}, {"frequency_cm-1": 232, "symmetry": "Au (∥ b)", "relative_intensity": 0, "raman_active": false, "kinetic_energy": "Se 100%", "motion": "stretches B–Se symmetrically"}, {"frequency_cm-1": 252, "symmetry": "Au (∥ b)", "relative_intensity": 0, "raman_active": false, "kinetic_energy": "Se 100%", "motion": "bends B₂Se₇ groups"}, {"frequency_cm-1": 254, "symmetry": "Bu (⊥ b)", "relative_intensity": 7, "raman_active": false, "kinetic_energy": "Se 100%", "motion": "bends B₂Se₇ groups"}, {"frequency_cm-1": 260, "symmetry": "Ag", "relative_intensity": null, "raman_active": true, "kinetic_energy": "Se 100%", "motion": "bends B₂Se₇ groups"}, {"frequency_cm-1": 264, "symmetry": "Bg", "relative_intensity": null, "raman_active": true, "kinetic_energy": "Se 100%", "motion": "stretches Se–Se"}, {"frequency_cm-1": 269, "symmetry": "Au (∥ b)", "relative_intensity": 0, "raman_active": false, "kinetic_energy": "Se 100%", "motion": "bends B₂Se₇ groups"}, {"frequency_cm-1": 269, "symmetry": "Ag", "relative_intensity": null, "raman_active": true, "kinetic_energy": "Se 100%", "motion": "bends B₂Se₇ groups"}, {"frequency_cm-1": 550, "symmetry": "Bu (⊥ b)", "relative_intensity": 88, "raman_active": false, "kinetic_energy": "B 94%", "motion": "stretches B–Se antisymmetrically"}, {"frequency_cm-1": 550, "symmetry": "Bg", "relative_intensity": null, "raman_active": true, "kinetic_energy": "B 93%", "motion": "stretches B–Se antisymmetrically"}, {"frequency_cm-1": 576, "symmetry": "Ag", "relative_intensity": null, "raman_active": true, "kinetic_energy": "B 96%", "motion": "stretches B–Se"}, {"frequency_cm-1": 582, "symmetry": "Au (∥ b)", "relative_intensity": 0, "raman_active": false, "kinetic_energy": "B 97%", "motion": "stretches B–Se"}, {"frequency_cm-1": 590, "symmetry": "Bu (⊥ b)", "relative_intensity": 14, "raman_active": false, "kinetic_energy": "B 94%", "motion": "stretches B–Se antisymmetrically"}, {"frequency_cm-1": 592, "symmetry": "Bg", "relative_intensity": null, "raman_active": true, "kinetic_energy": "B 94%", "motion": "stretches B–Se antisymmetrically"}, {"frequency_cm-1": 620, "symmetry": "Bg", "relative_intensity": null, "raman_active": true, "kinetic_energy": "B 93%", "motion": "stretches B–Se antisymmetrically"}, {"frequency_cm-1": 625, "symmetry": "Ag", "relative_intensity": null, "raman_active": true, "kinetic_energy": "B 94%", "motion": "stretches B–Se antisymmetrically"}, {"frequency_cm-1": 626, "symmetry": "Bu (⊥ b)", "relative_intensity": 100, "raman_active": false, "kinetic_energy": "B 94%", "motion": "stretches B–Se antisymmetrically"}, {"frequency_cm-1": 634, "symmetry": "Au (∥ b)", "relative_intensity": 16, "raman_active": false, "kinetic_energy": "B 94%", "motion": "stretches B–Se antisymmetrically"}, {"frequency_cm-1": 644, "symmetry": "Ag", "relative_intensity": null, "raman_active": true, "kinetic_energy": "B 94%", "motion": "stretches B–Se"}, {"frequency_cm-1": 657, "symmetry": "Au (∥ b)", "relative_intensity": 7, "raman_active": false, "kinetic_energy": "B 95%", "motion": "stretches B–Se"}]}, "structure": {"cell": {"a": 15.244, "b": 7.081, "c": 11.913, "beta": 119.24}, "sites": [["Tl", "8f", 0.1064, 0.2257, 0.0276], ["B", "8f", 0.1163, 0.2778, 0.3497], ["Se", "4e", 0, 0.4657, 0.25], ["Se", "8f", 0.0839, 0.0143, 0.2685], ["Se", "8f", 0.1283, 0.301, 0.5275], ["Se", "8f", 0.2316, 0.3891, 0.3301]], "relaxed_in": "r²SCAN+rVV10", "starting_structure": "a measured one from the Crystallography Open Database"}, "ground_state": {"method": "r²SCAN+rVV10", "program": "dft", "energy_above_hull_meV_per_atom": 0, "magnetic_order": "none"}, "notes_on_the_results": {"notes": ["The second strongest line, at 550 cm⁻¹, is 88% as strong as the strongest, so a small error could make them change places.", "The Born charges, as means over directions and each element's atoms, are 2.15 for Tl, 1.02 for B and −0.90 for Se. A line's dipole needn't follow from the mean Born charges, since their principal values run from 1.65 to 2.46 for Tl, from 0.46 to 1.35 for B and from −3.13 to 0.46 for Se."]}, "run_times": {"this_property": ["r²SCAN+rVV10 finite-difference Γ-point phonons with their ground state (22 atoms, 30 k-points): 6.5 min on 16 vCPUs (Intel Xeon).", "r²SCAN DFPT permittivity and Born charges with their ground state (22 atoms, 30 k-points, further k-points of its own for the field's response): 3.7 min on 16 vCPUs (Intel Xeon).", "Together these used 2.7 vCPU-hours."]}}